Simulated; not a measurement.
{"formula": "MnMoN2", "space_group": "Pbcm", "property": "Raman spectrum", "method": {"name": "harmonic modes at Γ, from force constants by displacements in r²SCAN", "program": "The DFT code, with our own scripts for the modes and their symmetries", "known_error": "In our tests on 11 magnets with a gap, ten of them with a U, half of 62 measured Raman lines were met within 1.2%, and nine in ten within 3.8%."}, "notes": ["Only a few kinds of bond are examined in naming a mode's motion, so it may also stretch others.", "Scattering by magnons is left out.", "The remaining notes are on the crystal's structure and ground state.", "r²SCAN can choose the wrong magnetic order, or give one to a crystal that really has none."], "caution": "The crystal's structure or ground state is in some doubt; see the notes after the results.", "values": {"lines_allowed_by_symmetry": 24, "strongest_line_cm-1": null, "strongest_line_percent_of_area": null, "strongest_line_efficiency_1e-9_per_cm_per_sr": null, "total_efficiency_1e-9_per_cm_per_sr": null, "lines": [{"frequency_cm-1": 73, "symmetry": "B1g", "kinetic_energy_and_motion": "Mo 81%, N 18%"}, {"frequency_cm-1": 73, "symmetry": "Ag", "kinetic_energy_and_motion": "Mo 77%, N 17%"}, {"frequency_cm-1": 133, "symmetry": "B3g", "kinetic_energy_and_motion": "Mn 100%"}, {"frequency_cm-1": 135, "symmetry": "Ag", "kinetic_energy_and_motion": "Mn 94%"}, {"frequency_cm-1": 163, "symmetry": "B2g", "kinetic_energy_and_motion": "Mn 75%, Mo 24%"}, {"frequency_cm-1": 202, "symmetry": "B3g", "kinetic_energy_and_motion": "Mo 82%, N 18%"}, {"frequency_cm-1": 205, "symmetry": "B1g", "kinetic_energy_and_motion": "Mn 98%"}, {"frequency_cm-1": 228, "symmetry": "B1g", "kinetic_energy_and_motion": "Mn 96%"}, {"frequency_cm-1": 235, "symmetry": "B2g", "kinetic_energy_and_motion": "Mn 100%"}, {"frequency_cm-1": 245, "symmetry": "Ag", "kinetic_energy_and_motion": "Mo 88%"}, {"frequency_cm-1": 294, "symmetry": "B2g", "kinetic_energy_and_motion": "Mo 68%, Mn 24%"}, {"frequency_cm-1": 352, "symmetry": "B1g", "kinetic_energy_and_motion": "Mo 93%"}, {"frequency_cm-1": 459, "symmetry": "B2g", "kinetic_energy_and_motion": "N 99%; stretches Mo–N and Mn–N"}, {"frequency_cm-1": 482, "symmetry": "B3g", "kinetic_energy_and_motion": "N 100%; stretches Mo–N and Mn–N"}, {"frequency_cm-1": 504, "symmetry": "B3g", "kinetic_energy_and_motion": "N 100%; stretches Mo–N and Mn–N"}, {"frequency_cm-1": 506, "symmetry": "B2g", "kinetic_energy_and_motion": "N 99%; stretches Mn–N and Mo–N"}, {"frequency_cm-1": 512, "symmetry": "Ag", "kinetic_energy_and_motion": "N 88%; stretches Mo–N and Mn–N"}, {"frequency_cm-1": 531, "symmetry": "B1g", "kinetic_energy_and_motion": "N 86%; stretches Mo–N and Mn–N"}, {"frequency_cm-1": 543, "symmetry": "Ag", "kinetic_energy_and_motion": "N 82%, Mo 18%; stretches Mo–N"}, {"frequency_cm-1": 568, "symmetry": "B1g", "kinetic_energy_and_motion": "N 95%; stretches Mo–N and Mn–N"}, {"frequency_cm-1": 582, "symmetry": "B2g", "kinetic_energy_and_motion": "N 93%; stretches Mo–N and Mn–N"}, {"frequency_cm-1": 614, "symmetry": "B1g", "kinetic_energy_and_motion": "N 97%; stretches Mo–N and Mn–N"}, {"frequency_cm-1": 666, "symmetry": "Ag", "kinetic_energy_and_motion": "N 100%; stretches Mn–N and Mo–N"}, {"frequency_cm-1": 679, "symmetry": "B3g", "kinetic_energy_and_motion": "N 82%, Mo 18%; stretches Mo–N and Mn–N"}], "optical_modes_by_where_symmetry_allows_them": {"Raman": "6Ag + 7B1g + 6B2g + 5B3g", "infrared": "5B1u + 6B2u + 5B3u", "neither Raman nor infrared": "5Au"}}, "structure": {"cell": {"a": 2.896, "b": 5.037, "c": 11.014}, "sites": [["Mn", "4c", 0.2117, 0.25, 0], ["Mo", "4d", 0.2504, 0.249, 0.25], ["N", "8e", 0.2527, 0.5839, 0.6319]], "relaxed_in": "r²SCAN", "starting_structure": "a calculated one from the Materials Project"}, "ground_state": {"method": "r²SCAN", "program": "dft", "energy_above_hull_meV_per_atom": 11, "magnetic_order": "antiferromagnetic"}, "notes_on_the_results": {"notes": ["The lines' areas aren't calculated. The DFT code gives a magnet's only in a GGA, and in PBEsol without a U this one has no gap, or almost none.", "A separate calculation of its harmonic spectrum, by frozen waves, found no imaginary mode at its own wavevectors.", "The remaining notes are on the crystal's structure and ground state.", "The crystal's relaxation began in space group P6_3/mmc with 8 atoms in the primitive cell, and didn't keep that symmetry.", "The crystal lies 11 meV per atom above another structure of this formula, one from our own calculations in space group P6_3/mmc.", "A non-collinear magnetic order, of which none was calculated, is likely to be lower.", "Without a U, the gap in r²SCAN of a compound with moments on an open d shell can be several times too narrow."]}, "run_times": {"this_property": ["r²SCAN finite-difference Γ-point phonons with their ground state (32 atoms, 120 k-points, spin-polarised): 26 min on 16 vCPUs (AMD EPYC).", "PBEsol single point (32 atoms, 36 k-points, spin-polarised): 15 s on 4 vCPUs (Intel Xeon).", "Together these used 7.0 vCPU-hours."]}}